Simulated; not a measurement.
{"formula": "Ti3SnC2", "space_group": "P6_3/mmc", "property": "optical response and colour of a metal", "method": {"name": "r²SCAN", "program": "dft", "known_error": "In our tests on 21 metals, its reflectance near 633 nm missed the measured one by 4 percentage points in the median, but by 19 to 28 in copper, TiN and AuAl₂, and in an earlier test by 38 in VN."}, "notes": ["The spectrum is that of independent particles, without local fields or spin–orbit coupling. The free electrons' damping isn't calculated, but taken as 0.1 eV. The transitions between bands are smeared by 0.1 eV, and their lifetimes, which would smooth peaks and dips, are left out.", "A reflectance is a flat surface's at normal incidence, and the colour is that of its mirror reflection in daylight. They and ε are means over polarisations. The film is free-standing and has that mean ε, and the sunlight is AM1.5G. The sphere is far smaller than the wavelength, and a value for a range is a mean over photon energy.", "The lowest plasmon is taken as the first energy at which ε₁ rises through zero with an ε₂ under 2, or under 5 if that zero is sharp. The strongest peak of energy loss can lie far higher. Over 8 eV ε₁ often grazes zero, so the plasmon can be many eV wide, and another zero could have counted. Its energy hasn't been tested against measurement."], "values": {"unscreened_plasma_energy_of_free_electrons_eV": 4.0, "least_unscreened_plasma_energy_over_polarisations_eV": 3.46, "polarisation_of_plasmon_and_onset": "across c", "lowest_plasmon_eV": 16.21, "interband_onset_eV": null, "reflectance_percent": {"450 nm": 46, "550 nm": 48, "633 nm": 47, "650 nm": 47}, "permittivity_at_633_nm": {"ε1": 5.4, "ε2": 17}, "interband_ε2": {"0.5 eV": 43, "0.75 eV": 28, "1 eV": 29, "1.25 eV": 32, "1.5 eV": 22, "2 eV": 17, "3 eV": 16, "5 eV": 9.7}, "colour_CIELAB": {"L*": 75, "a*": -1, "b*": 1, "C*": 2}, "sunlight_absorbed_by_an_opaque_piece_percent": 47, "daylight_through_a_10_nm_film_percent": 25, "width_of_hyperbolic_range_eV": 0.0, "absorption_of_a_small_sphere_in_water_um2_per_um3": {"400 to 700 nm": 12, "700 to 1350 nm": 5.4}, "mean_interband_ε2_from_800_to_2500_nm": 30}, "structure": {"cell": {"a": 3.138, "c": 18.67}, "sites": [["Ti", "2a", 0, 0, 0], ["Ti", "4f", "1/3", "2/3", 0.1245], ["Sn", "2b", 0, 0, 0.25], ["C", "4f", "1/3", "2/3", 0.5685]], "relaxed_in": "r²SCAN", "starting_structure": "a calculated one from the Materials Project"}, "ground_state": {"method": "r²SCAN", "program": "dft", "energy_above_hull_meV_per_atom": 0, "magnetic_order": "none"}, "notes_on_the_results": {"notes": ["The free electrons' plasma energy is 4.00 eV (4.2 across c and 3.5 along c). The plasmon is given for light polarised across c, where the crystal conducts best. That polarisation's ε₁ first rises through zero at 0.84 eV, but with an ε₂ of 30 that is too damped to count as a plasmon. The lowest zero that is sharp, or has little loss, is the plasmon at 16.21 eV.", "Up to 8 eV, the mean ε₂ of the transitions between bands has local peaks of 46 at 0.4 eV and 33 at 1.2 eV. For light polarised across c, the ε₂ of the transitions between bands is already over 1 at 0.3 eV, the lowest energy that is looked at, so no onset is given. A clear window, in which it stays under 1 just above the plasmon, is looked for only where the plasmon lies under 5 eV.", "The absorption of a small sphere of it in water has no strong, clear peak between 0.5 and 5 eV, but rises to 55 μm² per μm³ by 5 eV. The sphere's plasmon needs ε₁ near −3.5 and a small ε₂.", "From 3.73 eV to 4.58 eV, ε₁ is negative for one polarisation and positive for another, and that is the widest of several such stretches. But to count as hyperbolic it has to be larger in size than ε₂ in both, and no such range is 0.05 eV wide. Within that stretch it comes nearest at 4.00 eV, where ε is −2.9 + 15i across c and 3.5 + 14i along c."]}, "run_times": {"this_property": ["r²SCAN single point with independent-particle optics (12 atoms, 588 k-points, 81 empty bands): 24 min on 4 vCPUs (AMD EPYC)."]}}